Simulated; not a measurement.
{"property": "binding energies and charge levels of a defect pair", "host": "4H-SiC", "formula": "SiC", "space_group": "P6_3mc", "defect": "S on a site of C next to an interstitial O", "symbol": "S_C–O_i", "method": "The defects' values and the gaps are calculated by DFT, and not measured. The main ones are the hybrid HSE06's, with r²SCAN's beside them where those were obtained. The program is the DFT code, a plane-wave PAW code, at 420 eV, with one mean-value k-point in each supercell. In every functional the cell is held at r²SCAN's lattice, and the host's sites and the distances between them are r²SCAN's. At each charge r²SCAN relaxed many starts in the small cell (sites, bonds made or broken, spins and random moves), and the best of those in the main cell. HSE06 then relaxed the best few at the charges that might be stable, with further starts where a carrier might settle on one atom. In the main cell the lowest states' energies add r²SCAN's change from that k-point to a 2×2×2 mesh. Charged cells have Kumagai and Oba's correction (Phys. Rev. B 89, 195205), by our own code, with the static permittivity. Band edges are the perfect crystal's in the same functional, a hybrid's from a coarse mesh plus r²SCAN's change to a fine one, and they aren't shifted to the measured gap. As a check of the size, r²SCAN's lowest structures were relaxed again in the large cell. There is no spin–orbit coupling, dispersion term or vibrational energy. Each run's spin is collinear and fixed. Open shells with no net spin were tried only on dangling bonds in a covalent crystal, or where some moments had turned over by themselves. Holes on separate anions were mostly tried only with parallel spins, so their net spin is undecided.", "known_error": "Against 60 measured levels of pairs, most of them in Si and none a deep one in an oxide, this method's HSE06 missed by 0.09 eV on average and by at most 0.42, so close levels or spins may be in the wrong order, and 14 of the 60 came out metastable or at or beyond a band's edge. Against 18 measured binding energies HSE06 missed by 0.21 eV on average and by at most 0.74, nearly always binding too strongly. Other functionals' values weren't checked against measurements. Levels in wide-gap oxides and nitrides are probably less sure, since they move with the share of exact exchange. The large cell moved about 95% of r²SCAN's levels and bindings by 0.09 eV or less, though it tends to move a layered host's further. Searching 61 defects again, with three times the random moves, found a lower state in HSE06 for 5 of them, by 0.2 to 0.5 eV, and at 7 of 183 stable charges.", "definitions": "The two parts are nearest neighbours of their kinds of site, and an interstitial lies beside its partner or on an atom beside it. A binding energy is the separate parts' energy less the pair's, so it's positive where they attract. At a fixed charge the parts share it in the cheapest way that their counted states allow, which may leave a hole (h⁺) or an electron (e⁻) to the crystal. At a given Fermi level each has its own stable charge, and electrons come and go at that level. A neutral defect is the lowest of its neutral state and its charged ones with their carriers given to the crystal, at the band's edge or self-trapped. Each charge has the lowest sites, shape and spin that were found for it, so a level may join states on unlike sites. Levels are thermodynamic. Stable charges, structures and unlabelled values are HSE06's. A level at or just beyond an edge is of a localised state, and may lie inside the real gap, above all where HSE06's is too narrow. Another functional's values are for the same charges, from its own valence band, and may lie outside its own gap. They're left out where no such state was obtained in it, or its lowest isn't counted. A state isn't counted if a carrier has over 30% of its weight spread on the far half of the atoms, so shallow, hydrogen-like levels are missing, and such a donor or acceptor shows as charged across the gap. Nor is one in which the host breaks down at an extreme charge, by joining its anions with more holes than the parts bring or by further atoms leaving their sites, though most that have a milder charge's shape do count, as do most pairs with v_O at +2. Such states weren't searched in full. A state's energy is its cell's less the perfect cell's, with its electrons exchanged at the valence band's top and no reservoir for its atoms. Its nearest atoms are in Å from its middle. An atom's moment is the spin in its share of the cell, which can be a neighbour's dangling bond's. A small v is a vacancy.", "notes_with_values_in_HSE06_unless_they_name_another_method": ["Some of these results are doubtful; see the notes after them."], "band_gap_eV": {"HSE06": 3.14, "r2SCAN": 2.6}, "binding_energies": {"at_fixed_charge": [{"reaction": "S_C(+2) + O_i(0) → S_C–O_i(+2)", "binding_eV": {"HSE06": -0.08, "r2SCAN": -0.09, "r2SCAN_in_the_large_cell": -0.09}}, {"reaction": "S_C(+2) + O_i(-2) → S_C–O_i(0)", "binding_eV": {"HSE06": 2.06, "r2SCAN": 2.01, "r2SCAN_in_the_large_cell": 1.98}}], "by_fermi_level_in_HSE06": [{"fermi_level": "the valence band's top", "reaction": "S_C(+2) + O_i(+1) + e⁻ → S_C–O_i(+2)", "binding_eV": {"HSE06": -0.45}}, {"fermi_level": "mid-gap", "reaction": "S_C(+2) + O_i(0) + 2 e⁻ → S_C–O_i(0)", "binding_eV": {"HSE06": 0.21}}, {"fermi_level": "the conduction band's bottom", "reaction": "S_C(0) + O_i(-2) → S_C–O_i(0) + 2 e⁻", "binding_eV": {"HSE06": 1.12}}], "between_neutral_defects_in_HSE06": {"binding_eV": {"HSE06": 2.41}, "with_their_carriers_in_the_crystal": []}}, "stable_charges_in_HSE06": [2, 0], "charge_transition_levels": [{"transition": "(+2/0)", "above_valence_band_eV": {"HSE06": 1.43, "r2SCAN": 0.96, "r2SCAN_in_the_large_cell": 0.98}, "below_conduction_band_in_HSE06_eV": 1.71}], "levels_of_metastable_charges_between": [{"transition": "(+2/+1)", "above_valence_band_eV": {"HSE06": 2.32, "r2SCAN": 1.71}, "below_conduction_band_in_HSE06_eV": 0.82}, {"transition": "(+1/0)", "above_valence_band_eV": {"HSE06": 0.53, "r2SCAN": 0.22}, "below_conduction_band_in_HSE06_eV": 2.61}], "levels_at_or_just_beyond_an_edge_in_HSE06": [{"transition": "(0/-1)", "above_valence_band_eV": {"HSE06": 3.21, "r2SCAN": 2.71, "r2SCAN_in_the_large_cell": 2.67}, "below_conduction_band_in_HSE06_eV": -0.07}], "parts_alone": {"S_C": {"stable_charges_in_HSE06": [2, 1, 0], "charge_transition_levels": [{"transition": "(+2/+1)", "above_valence_band_eV": {"HSE06": 2.57, "r2SCAN": 2.08, "r2SCAN_in_the_large_cell": 2.08}, "below_conduction_band_in_HSE06_eV": 0.57}, {"transition": "(+1/0)", "above_valence_band_eV": {"HSE06": 2.77, "r2SCAN": 2.35, "r2SCAN_in_the_large_cell": 2.34}, "below_conduction_band_in_HSE06_eV": 0.37}]}, "O_i": {"stable_charges_in_HSE06": [1, 0, -2], "charge_transition_levels": [{"transition": "(+1/0)", "above_valence_band_eV": {"HSE06": 0.37, "r2SCAN": 0.06, "r2SCAN_in_the_large_cell": 0.1}, "below_conduction_band_in_HSE06_eV": 2.77}, {"transition": "(0/-2)", "above_valence_band_eV": {"HSE06": 2.49, "r2SCAN": 2.01, "r2SCAN_in_the_large_cell": 2.01}, "below_conduction_band_in_HSE06_eV": 0.65}], "levels_of_metastable_charges_between": [{"transition": "(-1/-2)", "above_valence_band_eV": {"HSE06": 1.64, "r2SCAN": 1.19}, "below_conduction_band_in_HSE06_eV": 1.5}]}}, "states": [{"method": "HSE06, with r²SCAN's change to the finer mesh in its energy", "charge": 2, "stable_for_fermi_levels_eV": [0.0, 1.43], "net_spin_μB": 0, "structure": "One O lies between the sites, with 1 C at 1.40 Å and 1 Si at 1.58 Å. One S lies on a 4-fold site of C, with 4 Si at 2.13 to 2.19 Å and 1 O at 2.35 Å. Those two atoms are 2.35 Å apart. Of the host's other atoms, these have drawn apart: Si–C from 1.89 to 2.73 Å.", "energy_eV": {"HSE06": -1216.169}, "of_which_Kumagai_Oba_correction_eV": 0.905, "nearest_atoms": ["O 0.60 0.35 0.95", "S -0.60 -0.35 -0.95", "C 1.02 0.58 2.27", "Si 1.24 0.71 -0.46", "Si -0.55 -0.32 -3.07", "Si -0.57 -0.33 2.62", "Si -2.26 0.69 0.03", "Si -0.52 -2.31 0.03"], "next_state_found": {"method": "HSE06, with r²SCAN's change to the finer mesh in its energy", "higher_by_eV": {"HSE06": 0.13}, "net_spin_μB": 0, "structure": "One S lies on a 4-fold site of C, with 4 Si at 2.12 to 2.23 Å and 1 O at 2.34 Å. One O lies 0.98 Å from a 4-fold site of C, with 1 C at 1.40 Å and 1 Si at 1.58 Å. Those two atoms are 2.34 Å apart. Of the host's other atoms, these have drawn apart: Si–C from 1.89 to 2.74 Å."}}, {"method": "HSE06, with r²SCAN's change to the finer mesh in its energy", "charge": 1, "stable_for_fermi_levels_eV": null, "net_spin_μB": 1, "structure": "One O lies between the sites, with 3 Si at 1.67 to 1.78 Å and 1 C at 2.11 Å. One S lies on a 4-fold site of C, with 4 Si at 2.17 to 2.30 Å. Those two atoms are 3.98 Å apart. Of the host's other atoms, these have drawn apart: Si–C from 1.89 to 2.58 Å. Its largest moments, in μB, are 0.60 on C and 0.12 on O.", "energy_eV": {"HSE06": -1213.849}, "of_which_Kumagai_Oba_correction_eV": 0.276}, {"method": "HSE06, with r²SCAN's change to the finer mesh in its energy", "charge": 0, "stable_for_fermi_levels_eV": [1.43, 3.14], "net_spin_μB": 0, "structure": "One O lies between the sites, with 3 Si at 1.73 to 1.77 Å. One S lies 0.30 Å from a 4-fold site of C, with 4 Si at 2.08 to 2.27 Å and 1 O at 2.28 Å. Those two atoms are 2.28 Å apart.", "energy_eV": {"HSE06": -1213.316}, "of_which_Kumagai_Oba_correction_eV": 0, "nearest_atoms": ["O -0.85 0.49 0.58", "S 0.85 -0.49 -0.58", "Si -1.11 -1.20 0.31", "Si 0.49 1.55 0.31", "Si -2.35 1.36 0.22", "Si 2.48 -1.42 0.30", "Si 0.66 -0.38 -2.69", "C -0.93 2.48 -0.50", "C -2.63 -0.44 -0.50", "C -0.93 -1.32 2.18", "C 0.68 1.47 2.18", "C -2.48 1.43 2.14"], "next_state_found": {"method": "HSE06, with r²SCAN's change to the finer mesh in its energy", "higher_by_eV": {"HSE06": 0.02}, "net_spin_μB": 0, "structure": "One S lies on a 4-fold site of C, with 4 Si at 2.17 to 2.26 Å. One O lies between the sites, with 4 Si at 1.66 to 1.80 Å. Those two atoms are 3.92 Å apart."}}, {"method": "HSE06, with r²SCAN's change to the finer mesh in its energy", "charge": -1, "stable_for_fermi_levels_eV": null, "net_spin_μB": 1, "structure": "One S lies on a 4-fold site of C, with 4 Si at 2.11 to 2.24 Å and 1 O at 2.36 Å. One O lies between the sites, with 4 Si at 1.80 to 1.87 Å and 2 C at 2.32 Å. Those two atoms are 2.36 Å apart. Its largest moments, in μB, are 0.26 on Si.", "energy_eV": {"HSE06": -1210.107}, "of_which_Kumagai_Oba_correction_eV": -0.001}, {"method": "HSE06, with r²SCAN's change to the finer mesh in its energy", "charge": -2, "stable_for_fermi_levels_eV": null, "net_spin_μB": 0, "structure": "One S lies on a 4-fold site of C, with 4 Si at 2.09 to 2.38 Å and 1 O at 2.38 Å. One O lies between the sites, with 4 Si at 1.80 to 1.86 Å and 4 C at 2.32 to 2.35 Å. Those two atoms are 2.38 Å apart. Of the host's other atoms, these have drawn together: Si–Si from 3.08 to 2.50 Å, Si–Si from 3.08 to 2.51 Å and Si–Si from 3.08 to 2.50 Å.", "energy_eV": {"HSE06": -1206.732}, "of_which_Kumagai_Oba_correction_eV": 0.267}, {"method": "HSE06, with r²SCAN's change to the finer mesh in its energy", "charge": -3, "stable_for_fermi_levels_eV": null, "net_spin_μB": 1, "structure": "One S lies on a 4-fold site of C, with 4 Si at 2.19 to 2.37 Å and 1 O at 2.39 Å. One O lies between the sites, with 4 Si at 1.79 to 1.85 Å and 2 C at 2.32 Å. Those two atoms are 2.39 Å apart. Of the host's other atoms, these have drawn together: Si–Si from 3.08 to 2.55 Å, Si–Si from 3.08 to 2.49 Å and Si–Si from 3.08 to 2.54 Å. Its largest moments, in μB, are 0.21 on Si.", "energy_eV": {"HSE06": -1202.857}, "of_which_Kumagai_Oba_correction_eV": 0.814}], "search": {"charges_tried": [-4, -3, -2, -1, 0, 1, 2, 3, 4], "r2SCAN_relaxations_in_the_small_cell": 570, "r2SCAN_relaxations_in_the_main_cell": 43, "HSE06_relaxations": 18}, "host_crystal": {"lattice": "relaxed in r²SCAN", "primitive_cell_Å": ["3.0775 0.0000 0.0000", "-1.5388 2.6652 0.0000", "0.0000 0.0000 10.0765"], "atoms_Å": ["Si 0.0000 0.0000 10.0762", "Si 0.0000 0.0000 5.0380", "Si 0.0000 1.7768 2.5194", "Si 1.5388 0.8884 7.5577", "C 0.0000 0.0000 1.8885", "C 0.0000 0.0000 6.9268", "C 0.0000 1.7768 4.4143", "C 1.5388 0.8884 9.4526"], "static_permittivity_in_r2SCAN_xx_yy_zz": [9.7, 9.7, 10.4], "supercells": {"small": {"atoms": 96, "nearest_image_Å": 10.7}, "main": {"atoms": 160, "nearest_image_Å": 12.3, "matrix": [[0, 4, 0], [2, -1, -1], [-5, -2, 0]], "k_point": [0.188, 0.145, 0.25]}, "large": {"atoms": 320, "nearest_image_Å": 15.9}}}, "notes_on_the_results": {"notes_with_values_in_HSE06_unless_they_name_another_method": ["S_C–O_i(+2) was, in r²SCAN, 0.30 eV lower with its parts further apart, which isn't counted."]}, "run_times": ["search of many r²SCAN relaxations, four at a time, in the small cell, 14 runs (96 to 97 atoms): 532 to 1,451 s each on 16 vCPUs (AMD EPYC).", "r²SCAN relaxation, in the main cell, 44 runs: 28 to 169 s each on 8 vCPUs (AMD EPYC, Intel Xeon).", "HSE06 band edges, in the primitive cell (8 atoms): 8 s on 32 vCPUs (AMD EPYC).", "r²SCAN band edges, in the primitive cell, 2 runs (8 atoms): 6 to 10 s each on 32 vCPUs (AMD EPYC).", "HSE06 relaxation, in the main cell, 19 runs: 5 to 9 s each on one H100.", "r²SCAN single point, in the main cell on 2×2×2 k-points, 35 runs: 24 to 84 s each on 16 vCPUs (AMD EPYC, Intel Xeon).", "r²SCAN single point, in the main cell, 15 runs: 20 to 61 s each on 8 vCPUs (AMD EPYC, Intel Xeon).", "r²SCAN relaxation, in the large cell: 31 s on 32 vCPUs (AMD EPYC).", "r²SCAN relaxation, in the large cell, 3 runs: 5 to 7 s each on one H100."]}